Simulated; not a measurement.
{"formula": "KUBS4", "space_group": "P2_1/m", "property": "Bader charges", "method": {"name": "r²SCAN, with Bader's analysis of the density", "program": "our DFT code", "known_error": "In our tests on over 100 crystals, our DFT code's and VASP's mean charges of an element differed by 0.01 e in the median, and by about 0.3 e at most, in perchlorates, where our DFT code's match a calculation with all the electrons."}, "notes": ["A Bader charge is not an oxidation state: in a salt it's usually smaller, and in an alloy it also counts how the atoms share the space.", "Our own script averages the atoms' charges, and gives any maximum of the density on a bond between two like atoms of a non-metal or metalloid to those atoms.", "The values leave out spin–orbit coupling.", "The remaining notes are on the crystal's structure and ground state.", "A partly filled 5f shell has several states in r²SCAN, and a calculation can end in one that is up to 0.1 eV per atom above the lowest, with another gap and another ranking of the magnetic orders.", "The ground state's moments on uranium are the spins alone, without the orbital moments that spin–orbit coupling brings. The real moments on uranium, and their order, may be quite different, or they may vanish.", "r²SCAN puts the filled 5f levels of uranium too high and the empty ones too low, so the real gap may be much wider than r²SCAN's.", "r²SCAN can choose the wrong magnetic order, or give one to a crystal that really has none."], "caution": "The crystal's structure or ground state is in some doubt; see the notes after the results.", "values": {"mean_charges_e": {"K": 0.85, "U": 2.14, "B": 1.57, "S": -1.14}, "mean_basin_volumes_Å3": {"K": 21.6, "U": 19.2, "B": 3.8, "S": 28.2}}, "structure": {"cell": {"a": 6.082, "b": 6.296, "c": 8.668, "beta": 108.2}, "sites": [["K", "2e", 0.2276, 0.25, 0.437], ["U", "2e", 0.2581, 0.25, 0.9454], ["B", "2e", 0.708, 0.25, 0.8244], ["S", "2e", 0.8899, 0.25, 0.0562], ["S", "2e", 0.8931, 0.25, 0.679], ["S", "4f", 0.4936, 0.506, 0.2146]], "relaxed_in": "r²SCAN", "starting_structure": "a calculated one from the Alexandria database"}, "ground_state": {"method": "r²SCAN", "program": "our DFT code", "energy_above_hull_meV_per_atom": 4, "magnetic_order": "ferromagnetic", "kind_of_order_is_decided_in_this_method": false}, "notes_on_the_results": {"notes": ["The remaining notes are on the crystal's structure and ground state.", "The magnetic order is undecided, since the lowest states are too close to rank with confidence."]}, "run_times": {"this_property": ["Our DFT code, r²SCAN single point with Bader charges (14 atoms, 120 k-points, spin-polarised): 41 s on 16 vCPUs (Intel Xeon)."]}}